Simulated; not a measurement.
{"formula": "CoRuAl2", "space_group": "P4/mmm", "property": "orbital make-up of the electronic states", "method": {"name": "r²SCAN, with Löwdin's projections of the states", "program": "our DFT code", "known_error": "In our tests on 61 crystals, our DFT code and VASP agreed within 0.05 eV on a centre and 1 point on a share nine times in ten, but another choice of orbitals often changes a share by 10 to 60% of itself, and typically moves a centre by 0.1 eV, or by 0.3 for an early metal's d and 0.7 for a metal's p."}, "notes": ["Our DFT code projects the states on free atoms' orbitals, made orthogonal by Löwdin's method, and our own script averages over energy, so counts and shares are approximate.", "A shell's centre is the mean energy of the middle 80% of its filled states, over all its element's atoms, and its marks are the means around their 10% and 90% points. Its count includes its share of the bonds, so a formally empty shell has one too.", "Energies are from the Fermi level, and states are counted down to −12 eV, or −17 for Al 3p. A shell may have gaps between its marks, so its centre is a mean and needn't be a level. Weight in a distant band can pull a mark far out, and the centre too.", "Densities of states are of both spins, and are converged to about 5%, except beside narrow peaks and in dips. Those at the Fermi level are averaged over about 0.1 eV, so beside a steep edge they take in its tail.", "The rest of the states lies in shells that aren't named, such as most elements' outer s, or in no orbital, as between the atoms. Most metals' empty p shells aren't projected on, so their neighbours' counts and shares take in part of that weight.", "The remaining notes are on the crystal's structure and ground state.", "r²SCAN puts the magnetic metals Cr, Fe and Co too low in energy beside many of their compounds, so one that has been made can seem unstable, most of all where that element is among its competing phases."], "caution": "The crystal's structure or ground state is in some doubt; see the notes after the results.", "values": {"filled_shells": {"Co 3d": {"electrons_per_atom": 8.0, "centre_eV": -1.64, "lower_mark_eV": -3.5, "upper_mark_eV": -0.6}, "Ru 4d": {"electrons_per_atom": 7.7, "centre_eV": -2.21, "lower_mark_eV": -5.0, "upper_mark_eV": -0.5}, "Al 3p": {"electrons_per_atom": 2.1, "centre_eV": -3.9, "lower_mark_eV": -7.5, "upper_mark_eV": -1.1}}, "states_at_the_fermi_level_per_eV_per_atom": 0.48, "mean_states_per_eV_per_atom_in_ranges_from_the_fermi_level": {"−1.5 to 0 eV": 1.37, "−0.3 to 0 eV": 0.72, "0 to 0.3 eV": 0.35, "0 to 1.5 eV": 0.31}, "shares_at_the_fermi_level_percent": {"Ru 4d": 52, "Co 3d": 27, "Al 3p": 14, "the rest": 7}, "states_at_the_fermi_level_per_eV_per_atom_of_its_element": {"Co 3d": 0.52, "Ru 4d": 0.99, "Al 3p": 0.14}}, "structure": {"cell": {"a": 2.928, "c": 5.797}, "sites": [["Co", "1a", 0, 0, 0], ["Ru", "1b", 0, 0, 0.5], ["Al", "2h", 0.5, 0.5, 0.2423]], "relaxed_in": "r²SCAN", "starting_structure": "a calculated one from the Open Quantum Materials Database"}, "ground_state": {"method": "r²SCAN", "program": "our DFT code", "energy_above_hull_meV_per_atom": 27, "magnetic_order": "antiferromagnetic"}, "notes_on_the_results": {"notes": ["Within 1.5 eV of the Fermi level the density of states, per eV and atom and averaged over about 0.1 eV, is highest (1.98) at −1.15 eV. It stays above half of that from −1.83 to −0.48 eV, which reaches beyond those 1.5 eV. Within 1.5 eV of the Fermi level it is lowest (0.24) at +0.50 eV.", "The remaining notes are on the crystal's structure and ground state.", "The crystal lies 27 meV per atom above another structure of this formula, one from the Materials Project in space group Fm-3m.", "DFT often gives a metal weak moments that the real one lacks, so this one's may not be real.", "In its magnetic order, a distortion strains the crystal by up to 0.7%, which is averaged out in the structure that is given."]}, "run_times": {"this_property": ["Our DFT code, r²SCAN single point with density of states (8 atoms, 588 k-points, 3,718-point k-mesh for the density of states, spin-polarised): 35 s on 16 vCPUs (AMD EPYC)."]}}